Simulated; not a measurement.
{"formula": "Cu2ZrF8", "space_group": "I222", "property": "relaxed structure and formation energy", "method": {"name": "r²SCAN+U (U = 3 eV on Cu)", "program": "dft", "known_error": "On oxides, oxysalts and halides of mono- and divalent Cu in our tests, each left out of the fit of its elements' energies, it missed measured formation enthalpies by 0.02 eV per atom on average. Its competing phases and elements may have used one too. Put on one zero, their energies agreed within 0.13 meV per atom in nine of ten, but about one magnetic run in fifty ended in another state."}, "notes": ["A learned potential took the relaxation's first steps, and DFT finished it. No distortion of lower symmetry was looked for, except any that an order of spins or orbitals brings, so the crystal may be unstable against one.", "The hull is built from a list of measured and predicted phases of these elements, in the same method. Most of those were relaxed by a learned potential and then loosely by DFT, which in a few left the potential's cell as it was.", "The energies of the metals with a U, and of O₂, F₂ and Cl₂, each have a shift that is fitted to measured formation enthalpies.", "A label such as F1 counts that element's sites, in the structure's order.", "The formation energy is relative to Cu's fitted energy, ω-Zr (not its usual form) and F₂'s fitted energy.", "Our list of phases has no other structure of this formula, so none was compared.", "Its gap is called direct or indirect in the zone of the magnetic cell, which is twice as large as the crystal's primitive cell and folds its bands.", "In our tests on five chlorides and bromides, the gap in r²SCAN with a U was up to 1.5 eV too narrow. We have tested no fluoride, whose gap may be several eV too narrow.", "r²SCAN+U can choose the wrong magnetic order, or give one to a crystal that really has none."], "caution": "Some of these results are doubtful; see the notes after them.", "structure": {"cell": {"a": 5.043, "b": 5.401, "c": 9.962}, "sites": [["Cu", "4i", 0, 0, 0.2784], ["Zr", "2b", 0.5, 0, 0], ["F", "8k", 0.184, 0.1953, 0.5931], ["F", "8k", 0.2314, 0.1391, 0.8534]], "relaxed_in": "r²SCAN+U (U = 3 eV on Cu)", "before_relaxation": {"source": "a calculated one from the Alexandria database", "space_group": "I222", "cell": {"a": 5.263, "b": 5.517, "c": 9.999}, "sites": [["Cu", "4i", 0, 0, 0.2668], ["Zr", "2b", 0.5, 0, 0], ["F", "8k", 0.1677, 0.1985, 0.6036], ["F", "8k", 0.2187, 0.1408, 0.8662]]}}, "values": {"formation_energy_eV_per_atom": -2.834, "energy_above_hull_meV_per_atom": 37, "band_gap_eV": 3.52, "gap_is_direct": false, "least_direct_gap_eV": 3.55, "density_g_per_cm3": 4.53, "volume_Å3_per_atom": 12.33, "magnetic_order": "antiferromagnetic", "kind_of_order_is_decided_in_this_method": true, "net_moment_μB_per_formula_unit": 0.0, "dimensions_of_bonding": 3, "is_polar": false, "nearest_neighbours_Å": {"Cu–F": 1.9, "Zr–F": 2.1}, "neighbours": {"Cu": "6 F (2 at 1.90, 2 at 1.91 and 2 at 2.49 Å) [2 more F at 2.94 Å]", "Zr": "8 F (4 at 2.10 and 4 at 2.13 Å) [ZrF₈ triangular dodecahedron]", "F1": "1 Cu at 1.90 Å and 1 Zr at 2.10 Å (Cu–F–Zr 121°)", "F2": "2 Cu at 1.91 and 2.49 Å and 1 Zr at 2.13 Å"}, "shortest_distances_of_other_pairs_Å": {"Cu–Zr": 3.49, "Cu–Cu": 3.74}, "lowest_mixture_of_other_formulas": [{"formula": "CuF2", "space_group": "P2_1/c", "share_of_atoms": 0.545, "formation_energy_eV_per_atom": -1.878, "structure_is_from": "the Materials Project"}, {"formula": "ZrF4", "space_group": "P2_1/c", "share_of_atoms": 0.455, "formation_energy_eV_per_atom": -4.062, "structure_is_from": "the Materials Project"}], "energy_above_that_mixture_meV_per_atom": 37}, "notes_on_the_results": {"notes": ["The lowest orders that were compared lie within 1 meV per magnetic atom of each other, so in this method the crystal would order only below about 10 K, if at all, unless other pairs of spins couple more strongly.", "Through its 6 F, Cu shares edges with 2 Zr, and corners with 4 Cu (Cu–F–Cu 116°) and 2 Zr. Through its 8 F, Zr shares edges with 4 Cu, and corners with 4 Cu.", "Occupations of the d shells' natural orbitals, out of 1 for each spin, with U = 3 eV on Cu: Cu, majority 1.00 × 2, 0.99 × 3 and minority 1.00 × 2, 0.99 × 2, 0.21.", "The electrons with a U may settle in several states, and this is the lowest that a search found in this cell."]}, "run_times": {"relaxation_and_ground_state": ["The learned potential PET-MAD, first guess at the structure, which DFT may not use (11 atoms): 18 s on 4 vCPUs (AMD EPYC).", "r²SCAN+U single point, 12 runs: from 9 s (11 atoms, 72 k-points, light settings) to 40 s (11 atoms, 300 k-points, spin-polarised) on 4 vCPUs (AMD EPYC), summing to 4.2 min.", "r²SCAN+U single point, 7 runs (22 atoms, spin-polarised): from 15 s (54 k-points, light settings) to 44 s (150 k-points) on 16 vCPUs (AMD EPYC), summing to 2.5 min.", "r²SCAN+U search for the lowest filling of the orbitals, 2 runs (spin-polarised, light settings): 11 s (22 atoms, 8 k-points) and 17 s (11 atoms, 16 k-points) on 4 vCPUs (AMD EPYC).", "r²SCAN+U relaxation (11 atoms, 72 k-points, spin-polarised, 7 steps): 30 s on 4 vCPUs (AMD EPYC).", "r²SCAN+U single point with band energies, 2 runs (22 atoms, 150 k-points, spin-polarised): 33 s (bands at 14 k-points) and 54 s (bands at 73 k-points) on 16 vCPUs (AMD EPYC).", "Together these used 86 vCPU-minutes."]}}